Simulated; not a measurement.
{"formula": "Sn", "space_group": "I4_1/amd", "property": "relaxed structure and formation energy", "method": {"name": "r²SCAN", "program": "dft", "known_error": "On elements in our tests, it missed measured volumes by 1.5% on average."}, "notes": ["A learned potential took the relaxation's first steps, and DFT finished it. No distortion of lower symmetry was looked for, except any that an order of spins or orbitals brings, so the crystal may be unstable against one.", "The values with spin–orbit coupling rest on a further run, with no atom moved. All the others leave it out.", "The hull is built from a list of measured and predicted phases of these elements, in the same method. Most of those were relaxed by a learned potential and then loosely by DFT, which in a few left the potential's cell as it was.", "The states at the Fermi level are averaged over about 0.1 eV.", "The formation energy is relative to grey Sn.", "A real form can lie above another if it is made at high pressure or temperature. DFT can also misrank two forms, as r²SCAN puts rutile above anatase, and hcp Co above bcc.", "r²SCAN puts grey tin, the reference for Sn, about 0.1 eV per atom too far below white tin, the metal (against the real difference in Mehl et al., arXiv:2010.07168). So a metal's formation energy can be about 0.1 eV too high for each Sn atom, as our fit to measured intermetallics also finds, with a wide scatter. That changes its energy above the hull only where elemental Sn is a competing phase."], "structure": {"origin_choice": 2, "cell": {"a": 5.881, "c": 3.19}, "sites": [["Sn", "4a", 0, 0.75, 0.125]], "relaxed_in": "r²SCAN", "before_relaxation": {"source": "a measured one from the Crystallography Open Database", "space_group": "I4_1/amd", "origin_choice": 2, "cell": {"a": 5.832, "c": 3.182}, "sites": [["Sn", "4a", 0, 0.75, 0.125]]}}, "values": {"formation_energy_eV_per_atom": 0.126, "energy_above_hull_meV_per_atom": 126, "cohesive_energy_eV_per_atom": 3.13, "band_gap_eV": 0.0, "states_at_fermi_level_per_eV_per_atom": 0.44, "unenhanced_sommerfeld_coefficient_mJ_per_K2_per_mol_of_atoms": 1.03, "density_g_per_cm3": 7.15, "volume_Å3_per_atom": 27.58, "magnetic_order": "none", "formation_energy_with_spin_orbit_eV_per_atom": 0.128, "band_gap_with_spin_orbit_eV": 0.0, "states_at_fermi_level_with_spin_orbit_per_eV_per_atom": 0.44, "dimensions_of_bonding": 3, "is_polar": false, "nearest_neighbours_Å": {"Sn–Sn": 3.05}, "neighbours": {"Sn": "6 Sn (4 at 3.05 and 2 at 3.19 Å)"}}, "measured": ["Measured at 298 K: a = 5.832 Å and c = 3.182 Å (Allison et al., Dalton Transactions, 2016; COD 7040217). The relaxed volume is 1.9% larger.", "The measured positron lifetime in the perfect crystal is 197 ps, on an annealed sample (Brusa et al., Nuclear Instruments and Methods in Physics Research B, 2002).", "The measured isotropic shear modulus is 18 GPa (quoted by WebElements).", "The measured isotropic Young's modulus is 50 GPa (quoted by WebElements).", "The measured isotropic Poisson's ratio is 0.36, at room temperature (quoted by Wikipedia).", "The measured hardness is 0.0647 GPa, a Vickers hardness, under 0.49 N, at room temperature, by microindentation, on an annealed polycrystal (Lee et al., IBM Research Report RC23578, 2005).", "The measured longitudinal speed of sound is 3.32 km/s, at room temperature, on rolled metal (quoted by Wikipedia).", "The measured transverse speed of sound is 1.67 km/s, at room temperature, on rolled metal (quoted by Wikipedia).", "The measured Debye temperature is 200 K, in the low-temperature limit (quoted by Chen and Sundman, Acta Materialia, 2001).", "The measured melting point is 505 K (assessed by Stimson, Journal of Research of the National Bureau of Standards A: Physics and Chemistry, 1961).", "The measured heat capacity is 27 J/(K·mol of atoms), at 298.15 K (quoted by the CRC Handbook of Chemistry and Physics, 2000).", "The measured standard entropy is 51.2 J/(K·mol of atoms), at 298.15 K (quoted by the CRC Handbook of Chemistry and Physics, 2000).", "The measured linear thermal expansion is 20.5 × 10⁻⁶/K, at 293 K, from the expansions along both axes, on single crystals (assessed by Corruccini and Gniewek, NBS Monograph 29, 1961).", "The measured Grüneisen parameter is 2.25, at about 298 K, from expansion, compressibility and heat capacity (assessed by Hofmeister, Materials, 2021).", "The measured highest Raman-active phonon that isn't an LO mode is 125 cm⁻¹, at room temperature, by Raman spectroscopy, on a film (Edirisinghe et al., arXiv:2407.17609, 2024).", "The measured resistivity is 13.08 μΩ cm, along c, at 273 K, on a single crystal (assessed by Hall, NBS Technical Note 365, 1968).", "The measured resistivity is 9.01 μΩ cm, in the basal plane, at 273 K, on a single crystal (assessed by Hall, NBS Technical Note 365, 1968).", "The measured electron–phonon coupling is 0.72 (quoted by Talantsev, arXiv:2212.02396, 2022).", "The measured superconducting critical temperature is 3.72 K (quoted by Deakin et al., arXiv:cond-mat/0208313, 2002).", "The measured Sommerfeld coefficient is 1.78 mJ/K² per mole of formula units, from the heat capacity (quoted by Wikipedia).", "The measured work function is 4.31 eV, at room temperature, by photoemission, on a polycrystalline film (Nazarzahdemoafi et al., arXiv:1510.08391, 2015).", "The measured isomer shift of its Sn atoms is 2.56 mm/s, against BaSnO₃, at room temperature, by Mössbauer spectroscopy, on a bulk sample (Barros et al., Nanomaterials, 2019).", "The measured quadrupole splitting of its Sn atoms is 0.23 mm/s (quoted by Velten, thesis, 2021).", "The measured heat of fusion is 7.03 kJ per mole of atoms (quoted by Chang and Johnson, arXiv:cond-mat/0612428, 2006).", "The measured formation enthalpy of a vacancy is 0.54 eV, by Doppler broadening of positron annihilation (quoted from Kraftmakher's compilation).", "The measured elastic constants are C₁₁ = 73.2 GPa, C₁₂ = 59.8 GPa, C₁₃ = 39.1 GPa, C₃₃ = 90.6 GPa, C₄₄ = 21.9 GPa and C₆₆ = 23.8 GPa (quoted by Chen et al., arXiv:2209.05059, 2022).", "Measured: Sommerfeld coefficient 1.75 mJ/(K²·mol of atoms) (white).", "Measured: cohesive energy 3.12 eV per atom (sublimation energy).", "Measured: cohesive energy 3.13 eV per atom.", "Measured: cohesive energy 3.14 eV per atom (0 K).", "Measured: density 7.31 g/cm³ (white tin (tetragonal)).", "Measured: density 7.265 g/cm³ (white).", "Measured: density 7.31 g/cm³ (white, tetragonal, 298 K).", "Measured on Sn (grey, Fd-3m): formation enthalpy -2.1 kJ/mol (relative to white Sn).", "Measured on Sn (gray, Fd-3m): formation enthalpy -0.5 kcal/mol (298 K).", "Measured: volume 27.05 Å³/atom (diffraction).", "Measured: volume 27.06 Å³/atom (298 K, diffraction)."], "notes_on_the_results": {"notes": ["Another structure of this formula, a measured one (COD 9008568) in space group Fd-3m, lies 126 meV per atom below the crystal. That structure has a formation energy of 0.000 eV per atom and 35.6 Å³ per atom, and is listed with 2 atoms in its primitive cell. On its own mesh of k-points, that structure's gap is zero in r²SCAN.", "The relaxed crystal is itself among the listed phases, one from the Materials Project, and the Materials Project or the COD lists a sample in its space group.", "No moments survive from a start with parallel spins."]}, "run_times": {"relaxation_and_ground_state": ["r²SCAN single point (2 atoms, 160 k-points, spin-polarised): 3 s on 4 vCPUs (AMD EPYC).", "r²SCAN relaxation, 2 runs (2 atoms): 13 s (2,048 k-points, 5 steps) and 26 s (3,993 k-points, 6 steps) on 4 vCPUs (AMD EPYC).", "r²SCAN single point with band energies (2 atoms, 768 k-points, bands at 376 k-points): 4 s on 4 vCPUs (AMD EPYC).", "r²SCAN single point with density of states (2 atoms, 2,880 k-points): 6 s on 4 vCPUs (AMD EPYC).", "r²SCAN+SOC single point with density of states (2 atoms, 2,880 k-points): 17 s on 16 vCPUs (AMD EPYC).", "Together these used 8.0 vCPU-minutes."]}}